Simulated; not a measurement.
{"material": "amorphous Sn₇₃Zr₂₇ oxide", "nominal_atomic_percent": {"O": 66.67, "Sn": 24.33, "Zr": 9.0}, "how_its_cells_were_made": "The learned potential PET-MAD-S 1.6 cooled 6 melts of about 100 atoms (starting temperature 3600 to 4200 K) at 82 to 240 K/ps, with its pressure corrected to DFT's, to 45% of their starting temperature, and then to 300 K in a few ps. VASP, in r²SCAN+rVV10 without spin, then relaxed each glass's atoms and volume at 0 K. Springs kept the hot anions from pairing. So fast a quench leaves more disorder than a real glass has, and the composition may really crystallise or unmix.", "cells": 6, "density": {"method": "The volume that VASP's r²SCAN+rVV10 gave after the learned potential's quench.", "known_error": "It was 4% from the measured density (root mean square) in 45 oxide glasses and dense films.", "g_per_cm3": 6.1}, "thermal_conductivity": {"method": "Calculated by the harmonic theory of Allen and Feldman, in r²SCAN+rVV10 without spin, by our plane-wave PAW DFT code. That relaxed each cell's atoms again at its volume, to 0.003 eV/Å, and found its force constants by perturbation theory, at 500 eV and Γ. They were interpolated to 4×4×4 wavevectors, with the long-ranged forces of the Born charges. A mode's diffusivity sums its couplings to the others by the heat flux, and we gave that sum's delta function a Gaussian's standard deviation of 1.1 to 1.2 meV, which is four spacings of the lower half of the modes. The modes have Bose–Einstein statistics, and the structure is frozen at every temperature. Anharmonicity, the long free paths of sound waves, any electrons' heat and a film's interfaces are left out.", "known_error": "It usually reads low, and it failed its check on films. For about 55 bulk oxide glasses at room temperature, it gave a median 0.8 of the measured value, and 0.65 to 1.1 for eight in ten. About a quarter of those were measured as diffusivities, which we multiplied by our own heat capacities. For 19 oxide and nitride films the median was 0.8 too, but that range was 0.5 to 1.6, and it predicted the changes between one laboratory's films no better than assuming none. In–Zn and In–Ga–Zn oxides read 0.45 to 0.75, and no oxide of Hf or Zr could be checked. Other temperatures are nearly unchecked, and the cold values can be much lower still, as Si₃N₄'s was at 100 K.", "numerical_tests": "In tests on three to fourteen oxide cells each, other k-points, a higher cutoff or HSE06 moved the value at 300 K by under 2%. Twice the atoms moved Al₂O₃'s by 2%, and SiO₂'s by −1 ± 8%. VASP's force constants, with our own sum, agreed within 3% in two cells.", "cautions": ["Some of these results are doubtful; see the notes after them."], "at_300_k_w_per_m_k": 0.835, "its_standard_error_over_the_cells": 0.02, "by_cell_at_300_k_w_per_m_k": {"1": 0.784, "2": 0.813, "3": 0.856, "4": 0.826, "5": 0.796, "6": 0.936}, "thermal_diffusivity_at_300_k_mm2_per_s": 0.347, "by_temperature_w_per_m_k": {"100 K": 0.424, "150 K": 0.582, "200 K": 0.696, "250 K": 0.777, "300 K": 0.835, "400 K": 0.907, "500 K": 0.946, "600 K": 0.97}, "notes_on_the_results": {"cautions": ["In cell 1, some interpolated modes away from Γ are imaginary, and are left out."]}}, "minimum_thermal_conductivity": {"method": "Cahill and Pohl's formula, for comparison, with the speeds of sound from Voigt's averages of VASP's r²SCAN+rVV10 elastic constants. For those a learned potential proposed how the ions follow a strain.", "known_error": "For about 75 oxides and nitrides, the value at 300 K was a median 1.0 times the measured one, and 0.7 to 1.6 for eight in ten. Such cells' Young's moduli average about a fifth under the measured ones, so the speeds are probably a tenth low.", "longitudinal_and_transverse_speeds_km_per_s": [5.43, 2.84], "at_300_k_w_per_m_k": 0.98, "at_high_temperature_w_per_m_k": 1.1}, "thermodynamics": {"method": "Our harmonic sums over the same r²SCAN+rVV10 modes of our DFT code, at constant volume.", "known_error": "They weren't checked against measurements. They leave out anharmonicity, expansion, the glass transition and the configurational entropy.", "heat_capacity_j_per_g_k": {"100 K": 0.159, "150 K": 0.243, "200 K": 0.308, "250 K": 0.357, "300 K": 0.394, "400 K": 0.44, "500 K": 0.466, "600 K": 0.481}, "vibrational_entropy_at_300_k_j_per_k_and_mole_of_atoms": 19.3, "zero_point_energy_mev_per_atom": 68.8}, "vibrations": {"method": "Our sums over the same harmonic r²SCAN+rVV10 modes and Allen–Feldman diffusivities of our DFT code, with the cells pooled. A participation ratio is 1 where all atoms share a mode's energy equally.", "known_error": "They weren't checked against measurements. In four cells of various glasses, VASP's wavenumbers agreed within about 5 cm⁻¹ (root mean square). So small a cell describes the lowest band poorly, and overstates a localised mode's participation ratio.", "columns": ["per cent of the modes", "their mean diffusivity in mm²/s", "per cent of the conductivity at 300 K", "their mean participation ratio at Γ", "per cent of the infrared intensity at Γ, by the Born charges of every cell"], "by_wavenumber_per_cm": {"0 to 50": [1.3, 1.087, 5.2, 0.17, 0.2], "50 to 100": [6.3, 0.569, 13.5, 0.27, 0.7], "100 to 150": [9.6, 0.452, 16.0, 0.31, 1.6], "150 to 200": [9.5, 0.398, 13.7, 0.37, 3.3], "200 to 250": [9.2, 0.341, 10.9, 0.4, 6.2], "250 to 300": [8.5, 0.287, 8.1, 0.4, 8.0], "300 to 350": [7.0, 0.247, 5.5, 0.36, 10.9], "350 to 400": [6.3, 0.242, 4.5, 0.32, 10.6], "400 to 450": [6.5, 0.256, 4.5, 0.3, 11.8], "450 to 500": [7.0, 0.275, 4.9, 0.29, 12.7], "500 to 550": [5.9, 0.282, 3.9, 0.3, 10.0], "550 to 600": [5.3, 0.282, 3.2, 0.27, 8.6], "600 to 650": [4.8, 0.286, 2.6, 0.25, 5.9], "650 to 700": [4.6, 0.253, 2.0, 0.21, 3.6], "700 to 750": [4.0, 0.181, 1.1, 0.15, 2.4], "750 to 800": [2.8, 0.098, 0.4, 0.09, 1.7], "800 to 850": [1.2, 0.068, 0.1, 0.05, 1.5], "850 to 900": [0.1, 0.014, 0.0, 0.02, 0.0], "900 to 950": [0.1, 0.022, 0.0, 0.01, 0.1]}}, "dielectric_response": {"method": "Perturbation theory in r²SCAN+rVV10 by our DFT code, on a shifted 2×2×2 mesh, with the ions' part from the harmonic modes at Γ. One soft mode can dominate that part in a cell, so these are medians over every cell.", "known_error": "These weren't themselves checked against measurements. In 356 oxide cells both constants were a median 2% above those of a method in VASP, whose static constant erred by about 25% against measured oxides. That one was 1.6 to 1.8 times too high for five of nine films with much La or Zr, and only 0.4 to 0.6 of the four highest measured constants, those of Nb₂O₅, SrTa₂O₆, LaLuO₃ and a bismuth borate.", "electronic_dielectric_constant": 4.22, "static_dielectric_constant": 15.7, "mean_born_charges_e": {"O": -2.18, "Sn": 4.15, "Zr": 4.94}}, "notes_on_the_results": {"remarks": ["2 of the 6 melts showed Bragg peaks at first, and ended amorphous only when cooled again, faster."]}, "run_times": ["r²SCAN+rVV10 relaxation, perturbation theory with a field and Allen–Feldman sums in our DFT code, 6 runs (99 to 102 atoms): 513 to 683 s each on 16 vCPUs (AMD EPYC)."]}